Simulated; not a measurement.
{"film": "amorphous Ga₂O₃", "defect": "an oxygen vacancy", "method": "Plane-wave PAW DFT in VASP 6.6.1, with the potentials In_d, Ga_d_GW, Zn, O and H, at 450 eV, in a periodic amorphous cell of about 72 metal atoms, made self-consistent at the one k-point (¼, ¼, ¼). Each run begins with a rough one in PBEsol, which in a charged cell gives a BRMIX warning, as it starts from neutral atoms. Every run is a single point at a structure that r²SCAN relaxed in our DFT code, in a cell that a learned potential had quenched. A defect's structure is a minimum from a search about one site. It needn't be the lowest there, nor its charge the stable one. The cell has one defect for about 100 O, and a uniform background cancels any charge. Its O are matched to the perfect film's by the least movement, which also names any vacant site, and a distance from the defect is from the nearest of that site and its H. The O K edge is the absorption of X-rays by one O's 1s electron, in the dipole approximation, as the mean of three polarisations. The cell is made self-consistent, without spin, with a whole 1s electron or half of one taken from that O and from the cell, in the meta-GGA r²SCAN or LAK. With that density held, the empty levels are found at four special k-points. A line's energy is its level, plus the cost in total energy of the whole hole in the same functional, plus one constant for each method, which puts crystalline ZnO's highest peak at 537.6 eV, the median of seven published spectra, which span 1.1 eV. Lines are Gaussians, 1 eV wide at half height, and there are no vibrations or excitations of a second electron. Everything is for 528 to 548 eV. The edge is where the cross-section first reaches 0.25 Mb, the mean energy is weighted by it, and a peak is a maximum that stands out by 3% of the highest. An initial-state shift is the depth of r²SCAN's 1s level with no hole, less the mean in the perfect cell. For that, the levels of the half of the atoms that lie furthest from the defect are aligned with the perfect cell's. The O is the hydroxyl's, or at a vacancy the one within 4 Å whose level the vacancy changes most, up or down. It's compared with the O at the same site of the perfect film. A film's spectrum would be the mean over all its O. The initial-state shifts aren't corrected for the charged defect's periodic images or background. In, Ga and Zn count as bonded to O within 2.65, 2.35 and 2.5 Å, and to H within 2.45, 2.2 and 2.25, and H to O within 1.3.", "film's_making": "The film is modelled by 8 cubic, periodic and stoichiometric cells of 180 atoms, with no surface and no hydrogen of their own. A learned potential cooled each from a melt, at 10 K/ps from 1,900 to 700 K, at no pressure. r²SCAN relaxed the cells to zero pressure, though a cube keeps a shear stress of about 1 GPa, and aged them: it put a vacancy (neutral, and +2) or a proton at each O, or a hydride beside each metal atom, relaxed, undid that and relaxed again, and kept any form that was over 0.04 eV lower with no O–O or metal–metal bond. A wider search can still find lower ones. A sputtered or ALD film isn't made so, and its structure may differ.", "known_errors": "At three sites in r²SCAN with a whole hole, a 3×3×3 mesh in place of the four k-points changed the cross-section by 1% on average, and moved the edge and peaks by at most 0.1 eV, though a faint peak can come or go. No larger cell was tried, and no second code has repeated a spectrum.", "lab_check": "Six measured peaks of crystalline β-Ga₂O₃, In₂O₃ and Mg(OH)₂ were compared with our nearest ones. On the scale that we had fixed beforehand, from the highest peaks of ZnO and MgO, r²SCAN's with a whole hole were 1.0 eV off on average, or 30% of the peaks' spacing, which misses our bar of 15%. That matched different peaks of MgO, so after seeing the spectra we set the scale here on ZnO alone. On it the miss is 0.5 eV (15%) with a whole hole in either functional, which is no fresh test. Half a hole does as well on the oxides, but gives no separate first peak in the hydroxide. The heights weren't checked, and we found no measured spectrum of a film like these or of a defect.", "series": "O K edges: oxygen vacancies in amorphous Ga₂O₃", "cell": {"name": "cell 1, site 80, from a later search", "atoms_with_no_defect": "Ga72 O108", "side_Å": 12.95, "film's_density_g/cm³": 5.26}, "charge": "+2", "metals_about_the_vacant_site_in_the_perfect_film": "Ga3", "atoms_within_4_Å_of_the_defect_or_described_below,_by_their_numbers_in_this_cell,_xyz_in_Å": "the vacant site: 0.00 0.00 0.00; Ga 57: 0.10 0.79 1.75; O 164: -1.65 0.60 1.15; Ga 27: -2.04 0.43 -0.69; O 80: 1.82 0.32 1.29; O 92: -0.86 1.59 -1.57; O 111: 0.40 -1.41 2.36; O 129: 0.62 -1.07 -2.50; O 118: -2.11 -1.24 -1.50; Ga 64: 0.24 2.81 -0.61; O 128: 0.65 -2.80 -0.48; O 162: -0.04 2.65 1.24; Ga 18: 2.85 0.77 -0.15; Ga 69: 0.11 -2.92 1.31; O 151: 2.04 2.38 -0.71; Ga 70: 2.01 -2.07 -1.46; O 167: 3.09 -0.60 -1.33; O 145: -1.63 -3.08 0.81; Ga 33: -1.00 -1.92 -2.88; O 102: -0.25 0.83 3.55; Ga 45: 2.31 -0.97 2.68; O 127: -3.82 0.79 -0.30; Ga 0: -2.73 2.09 1.97; Ga 67: -3.11 -2.47 -0.46", "about_this_form": ["The film doesn't go back once this defect is undone, so its changes include a lasting rearrangement."], "O": "atom 164", "is": "the most changed O within 4 Å", "neighbours_(and_how_many_O_each_metal_has)": "Ga at 1.86 Å (5 O), Ga at 1.88 Å (4 O), Ga at 2.01 Å (4 O)", "from_the_defect_Å": 2.1, "in_the_perfect_film": "Ga at 1.87 Å (4 O), Ga at 1.97 Å (5 O), Ga at 1.99 Å (5 O)", "moved_from_there_Å": 0.39, "initial-state_shift_in_r²SCAN_eV": 0.8, "of_which_the_change_from_the_perfect_film_eV": 0.97, "absorption_in_the_perfect_film": {"cross-section_in_Mb_at_every_0.5_eV_from_528_eV": {"r²SCAN, whole hole": "0.00 0.00 0.00 0.00 0.00 0.00 0.01 0.03 0.09 0.27 0.55 0.79 0.99 1.09 1.10 1.02 0.88 0.82 0.72 0.57 0.49 0.54 0.63 0.64 0.61 0.67 0.76 0.80 0.72 0.55 0.41 0.33 0.27 0.25 0.29 0.30 0.30 0.33 0.37 0.39 0.42", "r²SCAN, half a hole": "0.00 0.00 0.00 0.00 0.00 0.00 0.01 0.04 0.12 0.25 0.41 0.61 0.80 0.96 1.14 1.17 1.10 1.06 0.91 0.69 0.61 0.69 0.75 0.70 0.69 0.76 0.90 1.04 1.01 0.77 0.56 0.41 0.33 0.33 0.35 0.35 0.36 0.39 0.40 0.42 0.47", "LAK, whole hole": "0.00 0.00 0.00 0.00 0.00 0.00 0.01 0.03 0.10 0.28 0.53 0.73 0.95 1.07 1.11 1.02 0.87 0.78 0.68 0.55 0.47 0.52 0.61 0.61 0.55 0.61 0.71 0.78 0.72 0.56 0.43 0.34 0.27 0.25 0.27 0.30 0.30 0.33 0.36 0.38 0.41"}, "peaks_in_eV_(and_Mb)": {"r²SCAN, whole hole": "534.9 (1.11), 539.3 (0.65), 541.5 (0.80)", "r²SCAN, half a hole": "535.3 (1.18), 538.9 (0.75), 541.7 (1.06)", "LAK, whole hole": "534.9 (1.11), 539.2 (0.63), 541.6 (0.78)"}, "edge_eV": {"r²SCAN, whole hole": 532.47, "r²SCAN, half a hole": 532.5, "LAK, whole hole": 532.43}, "mean_energy_eV": {"r²SCAN, whole hole": 538.8, "r²SCAN, half a hole": 539.15, "LAK, whole hole": 538.8}}, "absorption_with_the_defect": {"cross-section_in_Mb_at_every_0.5_eV_from_528_eV": {"r²SCAN, whole hole": "0.00 0.00 0.00 0.00 0.00 0.00 0.00 0.02 0.09 0.16 0.51 1.24 1.41 1.03 0.88 0.79 0.81 0.84 0.74 0.70 0.76 0.68 0.54 0.53 0.56 0.50 0.43 0.44 0.50 0.59 0.60 0.52 0.42 0.35 0.31 0.33 0.35 0.33 0.32 0.32 0.33", "r²SCAN, half a hole": "0.00 0.00 0.00 0.00 0.00 0.00 0.00 0.03 0.08 0.17 0.39 0.77 1.05 1.17 1.17 1.03 0.99 0.96 0.88 0.94 0.93 0.76 0.69 0.76 0.72 0.60 0.54 0.54 0.60 0.69 0.72 0.65 0.53 0.44 0.41 0.42 0.41 0.39 0.38 0.37 0.37", "LAK, whole hole": "0.00 0.00 0.00 0.00 0.00 0.00 0.00 0.03 0.10 0.18 0.59 1.27 1.28 0.93 0.85 0.80 0.81 0.80 0.67 0.64 0.72 0.65 0.52 0.51 0.55 0.49 0.40 0.41 0.47 0.55 0.59 0.53 0.43 0.36 0.32 0.33 0.34 0.32 0.30 0.30 0.32"}, "peaks_in_eV_(and_Mb)": {"r²SCAN, whole hole": "533.8 (1.46), 536.4 (0.85), 538.0 (0.76), 539.9 (0.56), 542.8 (0.61)", "r²SCAN, half a hole": "534.8 (1.19), 537.7 (0.96), 539.6 (0.76), 542.9 (0.72)", "LAK, whole hole": "533.7 (1.39), 538.0 (0.72), 539.9 (0.55), 542.9 (0.59)"}, "edge_eV": {"r²SCAN, whole hole": 532.71, "r²SCAN, half a hole": 532.75, "LAK, whole hole": 532.65}, "mean_energy_eV": {"r²SCAN, whole hole": 538.67, "r²SCAN, half a hole": 539.06, "LAK, whole hole": 538.65}}, "change_from_the_perfect_film_eV": {"edge": {"r²SCAN, whole hole": 0.25, "r²SCAN, half a hole": 0.25, "LAK, whole hole": 0.22}, "mean energy": {"r²SCAN, whole hole": -0.13, "r²SCAN, half a hole": -0.1, "LAK, whole hole": -0.15}}, "run_times": ["r²SCAN ground state, with core levels and field gradients, in VASP, 2 runs (179 to 180 atoms): 492 to 836 s each on 16 vCPUs (AMD EPYC).", "r²SCAN single point with a core hole, and its absorption at that density, in VASP, 2 runs (179 to 180 atoms): 2,219 to 2,405 s each on 16 vCPUs (AMD EPYC).", "r²SCAN single point with half a core hole, and its absorption at that density, in VASP, 2 runs (179 to 180 atoms): 2,155 to 2,352 s each on 16 vCPUs (AMD EPYC).", "LAK single point with a core hole, and its absorption at that density, in VASP, 2 runs (179 to 180 atoms): 1,634 to 3,168 s each on 16 vCPUs (AMD EPYC).", "LAK ground state, with core levels and field gradients, in VASP, 2 runs (179 to 180 atoms): 582 to 1,097 s each on 16 vCPUs (AMD EPYC, Intel Xeon)."]}